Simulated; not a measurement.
{"formula": "ZnGeN2", "space_group": "Pna2_1", "property": "point defect", "of": {"defect": "O on N's site", "site": ["N", "4a", 0.0979, 0.1403, 0.393]}, "method": {"name": "r²SCAN supercell at one k-point, searched from several starting structures in PBEsol, corrected for its size, and set against HSE06's band edges", "program": "VASP 6.6.1, with our DFT code for the band edges and the permittivity, and pydefect 0.10.1 for the correction", "known_error": "Twenty donors' levels were 0.15 eV from measured ones on average, but the seven deeper than 0.1 eV were 0.4 off and the worst 1.4; formation energies were 0.5 eV off for Schottky and Frenkel pairs, nearly all in halides, and a like calculation of neutral oxygen vacancies was 0.8 eV off."}, "notes": ["A DX centre isn't ruled out, since the search has missed that deep state of charge −1 in other such donors. Only the nearest neighbours are listed, so longer bonds may be left out. HSE06 often makes so wide a gap too narrow, by a few tenths of an eV or, in the widest, by over 2 eV, so levels may lie further from one edge or both than is given, and one just inside the true gap may be missed. The edges' error also passes into the formation energies of charged states, and of those with a shallow or localised carrier.", "The remaining notes are on the crystal's structure and ground state.", "The gap in r²SCAN is typically 20 to 30% too narrow, by our tests."], "caution": "Some of these results are doubtful; see the notes after them.", "structure": {"cell": {"a": 5.447, "b": 6.425, "c": 5.187}, "sites": [["Zn", "4a", 0.0837, 0.1245, 0], ["Ge", "4a", 0.0766, 0.6254, 0.0009], ["N", "4a", 0.0661, 0.61, 0.3596], ["N", "4a", 0.0979, 0.1403, 0.393]], "relaxed_in": "r²SCAN", "starting_structure": "a measured one from the Crystallography Open Database"}, "values": {"host_band_gap_eV": 3.25, "stable_charges": [1, 0], "transition_levels": [{"charges": "+1/0", "above_valence_band_eV": 3.22, "below_conduction_band_eV": 0.03, "kind": "shallow donor"}], "formation_energy_with_fermi_level_at_valence_band_top_eV": {"+1": -1.45, "0": 1.78, "-1": 5.47}, "formation_energy_with_fermi_level_in_mid_gap_eV": 0.18, "growth_for_these_energies": {"chemical_potentials_from_elements_at_0_K_eV": {"O": -3.27, "N": -0.67}, "in_equilibrium_with": ["elemental Ge", "elemental Zn", "solid ZnO from the Materials Project"]}}, "ground_state": {"method": "r²SCAN", "program": "our DFT code", "energy_above_hull_meV_per_atom": 0, "magnetic_order": "none"}, "notes_on_the_results": {"notes": ["Charges from +1 to −1 were calculated, in a supercell of 64 atoms whose images lie 9.9 Å apart. There, at one k-point, VASP relaxed eleven defect structures with PBEsol, and then, with r²SCAN, the best at each charge that the defect held. A relaxation stops, often at its first step in the second functional, once it is predicted to gain under 4 meV more in the first or 8 meV in the second, and that gain is counted. One that runs out of steps may have up to 50 meV left. The size correction (after Kumagai and Oba) uses a static permittivity of 9.6 to 10.5 by axis. Of two sites it is on the one that is lowest at a charge of +1, by 0.01 eV in PBEsol. Its other charges were started only there, and on another site its levels may differ.", "Aligned by the mean electrostatic potential, HSE06's valence-band top lies 0.63 eV below r²SCAN's, and its conduction-band bottom 0.28 eV above r²SCAN's, whose gap is 2.34 eV with the supercell's settings. Unless it is said below, a deep level stays put while those edges move, so its depth changes by that edge's shift.", "The level (+1/0) is shallow: no deeper state of its electron was found by a search that began in PBEsol, and a hydrogen-like model with a calculated band mass of 0.21 free-electron masses binds it by roughly 0.028 eV. No negative state was found to be stable in the gap (though the crossing (+1/−1) lies only 0.21 eV inside the conduction band).", "At a charge of +1, it has 2 Ge at 1.91 Å and 2 Zn at 2.20 Å, where N had 2 Ge at 1.86 Å and 2 Zn at 2.04 Å.", "At a charge of −1 it or the atoms near it can rearrange, but the best such structure that was found misses being stable by 0.44 eV where it comes nearest: it has 1 Ge at 1.82 Å and 2 Zn at 1.93 to 1.95 Å, where N had 2 Ge at 1.86 Å and 2 Zn at 2.04 Å, and lies 1.0 Å off the site.", "By these energies the crystal can't form from N₂ at 1000 K and 1 bar (−1.03 eV for N), so the growth that needs the least of that gas is taken, whether or not it is the best.", "With the Fermi level less than 1.45 eV above the valence-band top its energy is below zero, so it would form until it had pushed the Fermi level back."]}, "run_times": {"this_property": ["Our DFT code, r²SCAN single point (16 atoms, 54 k-points): 8 s on 4 vCPUs (AMD EPYC).", "Our DFT code, HSE06 single point (16 atoms, 54 k-points): 57 s on 16 vCPUs (Intel Xeon).", "Our DFT code, r²SCAN single point with band energies (16 atoms, 108 k-points, bands at 4 k-points): 30 s on 4 vCPUs (Intel Xeon).", "Our DFT code, r²SCAN DFPT Γ-point phonons, permittivity and Born charges with their ground state (16 atoms, 96 k-points, 800-point k-mesh for the field's response in a reduced basis): 14 min on 16 vCPUs (AMD EPYC).", "pydefect, finite-size charge corrections, 14 runs: 2 to 4 s each on 4 vCPUs (AMD EPYC), summing to 37 s.", "Its runs, timed or not, include those on the perfect crystal, and any on an element, but not those behind its hull of competing phases."]}}